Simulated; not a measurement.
{"formula": "CrRhPt", "space_group": "I4mm", "property": "plasma frequency and Fermi velocity", "method": {"name": "r²SCAN", "program": "The DFT code and BoltzTraP2 26.3.1", "known_error": "In our tests on 28 metals, its plasma frequencies missed the measured ones by 13% in the median and were mostly too high, most of all in the magnets Fe and FeSn, at 1.7 and 2.6 times the measured."}, "notes": ["BoltzTraP2 interpolated the bands from 1017 irreducible k-points. The sums over the Fermi surface are at 300 K, without spin–orbit coupling, averaged over magnetic domains. The plasma frequency is Drude's, unscreened. All electrons are taken to have one mean free path λ, which isn't calculated. Correlations that make electrons heavier are left out.", "These are the figures of the magnetic order that is given, and can change much with that order.", "The remaining notes are on the crystal's structure and ground state.", "r²SCAN puts the magnetic metals Cr, Fe and Co too low in energy beside many of their compounds, so one that has been made can seem unstable, most of all where that element is among its competing phases.", "r²SCAN can give a metal moments that are too large, or that the real one lacks, and can choose the wrong order.", "r²SCAN's large moments on Cr made several metals' volumes over 5% too large in our tests."], "caution": "The crystal's structure or ground state is in some doubt; see the notes after the results.", "structure": {"cell": {"a": 2.712, "c": 11.404}, "sites": [["Cr", "2a", 0, 0, 0], ["Rh", "2a", 0, 0, 0.3445], ["Pt", "2a", 0, 0, 0.664]], "relaxed_in": "r²SCAN", "starting_structure": "a calculated one from the Alexandria database"}, "values": {"plasma_frequency_eV": 4.81, "rms_fermi_velocity_1e5_m_per_s": 4.64, "resistivity_times_mean_free_path_1e-16_ohm_m2": 10.8, "lowest_plasma_frequency_eV": 3.29, "highest_plasma_frequency_eV": 5.42, "resistivity_times_mean_free_path_along_best_axis_1e-16_ohm_m2": 8.92, "resistivity_times_mean_free_path_along_worst_axis_1e-16_ohm_m2": 18.4}, "ground_state": {"method": "r²SCAN", "program": "dft", "energy_above_hull_meV_per_atom": 33, "magnetic_order": "antiferromagnetic"}, "notes_on_the_results": {"notes": ["The plasma frequency is 5.42 eV in the ab plane and 3.29 along c, with a root mean square of 4.81. On their own k-mesh, these sums have 0.58 states per eV and atom at the Fermi level.", "The resistivity times λ is 8.92 × 10⁻¹⁶ Ω m² in the ab plane and 18.4 along c, with a harmonic mean of 10.8.", "The remaining notes are on the crystal's structure and ground state.", "Another structure of this formula, one from our own calculations in space group Cmcm, lies 14 meV per atom below the crystal."]}, "run_times": {"this_property": ["r²SCAN single point with band energies, 6 runs (6 atoms, 972 k-points, spin-polarised): from 9 s (bands at 156 k-points) to 21 s (bands at 509 k-points) on 16 vCPUs (AMD EPYC), summing to 1.7 min.", "BoltzTraP2, band interpolation and Boltzmann transport, 3 runs (6 atoms, 14 bands): from 9 s (156 irreducible k-points) to 16 s (1,017 irreducible k-points) on 4 vCPUs (AMD EPYC), summing to 34 s.", "Together these used 29 vCPU-minutes."]}}